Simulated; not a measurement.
{"formula": "KNaBeH4", "space_group": "P6_3", "property": "orbital make-up of the electronic states", "method": {"name": "r²SCAN, with Löwdin's projections of the states", "program": "our DFT code", "known_error": "In our tests on 61 crystals, our DFT code and VASP agreed within 0.05 eV on a centre and 1 point on a share nine times in ten, but another choice of orbitals often changes a share by 10 to 60% of itself, and typically moves a centre by 0.1 eV, or by 0.3 for an early metal's d and 0.7 for a metal's p."}, "notes": ["Our DFT code projects the states on free atoms' orbitals, made orthogonal by Löwdin's method, and our own script averages over energy, so counts and shares are approximate.", "A shell's centre is the mean energy of the middle 80% of its filled states, over all its element's atoms, and its marks are the means around their 10% and 90% points. Its count includes its share of the bonds, so a formally empty shell has one too.", "Energies are from the valence-band top, and states are counted down to −12 eV, or −17 for K 3p. A shell may have gaps between its marks, so its centre is a mean and needn't be a level. Weight in a distant band can pull a mark far out, and the centre too.", "The shares of the highest filled and the lowest empty state are means over any states that are degenerate with them. Those within 0.3 eV can differ, since a flatter band nearby can outweigh that state.", "The remaining notes are on the crystal's structure and ground state.", "The gap in r²SCAN is typically 20 to 30% too narrow, by our tests."], "caution": "Some of these results are doubtful; see the notes after them.", "structure": {"cell": {"a": 5.089, "c": 8.713}, "sites": [["K", "2a", 0, 0, 0], ["Na", "2b", "1/3", "2/3", 0.2241], ["Be", "2b", "1/3", "2/3", 0.8045], ["H", "2b", "1/3", "2/3", 0.9718], ["H", "6c", 0.1185, 0.7511, 0.7514]], "relaxed_in": "r²SCAN", "starting_structure": "a calculated one, made by putting other elements into a structure from the Materials Project or the Crystallography Open Database and relaxing it with the learned potential PET-OMat"}, "values": {"filled_shells": {"K 3p": {"electrons_per_atom": 6.0, "centre_eV": -12.08, "lower_mark_eV": -12.1, "upper_mark_eV": -12.0}, "H 1s": {"electrons_per_atom": 1.2, "centre_eV": -1.15, "lower_mark_eV": -3.6, "upper_mark_eV": -0.2}}, "shares_within_0.3_eV_of_the_valence_band_top_percent": {"H 1s": 64, "the rest": 36}, "shares_within_0.3_eV_of_the_conduction_band_bottom_percent": {"H 1s": 18, "the rest": 82}, "shares_of_the_highest_filled_state_percent": {"H 1s": 67, "the rest": 33}, "shares_of_the_lowest_empty_state_percent": {"H 1s": 17, "the rest": 83}}, "ground_state": {"method": "r²SCAN", "program": "our DFT code", "energy_above_hull_meV_per_atom": 29, "magnetic_order": "none"}, "notes_on_the_results": {"notes": ["The highest energy at which K 3p holds most of the states is −11.97 eV, and the next band begins 7.65 eV above that.", "The rest of the states lies in shells that aren't named, such as most elements' outer s, or in no orbital, as between the atoms. At the conduction-band bottom it is so large that the named shells are a poor description. Most metals' empty p shells aren't projected on, so their neighbours' counts and shares take in part of that weight."]}, "run_times": {"this_property": ["Our DFT code, r²SCAN single point with density of states (14 atoms, 108 k-points, 1,183-point k-mesh for the density of states): 5 s on 16 vCPUs (AMD EPYC)."]}}